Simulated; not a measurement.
{"formula": "PrRh2Si2", "space_group": "I4/mmm", "property": "orbital make-up of the electronic states", "method": {"name": "r²SCAN, with Löwdin's projections of the states", "program": "our DFT code", "known_error": "In our tests on 61 crystals, our DFT code and VASP agreed within 0.05 eV on a centre and 1 point on a share nine times in ten, but another choice of orbitals often changes a share by 10 to 60% of itself, and typically moves a centre by 0.1 eV, or by 0.3 for an early metal's d and 0.7 for a metal's p."}, "notes": ["Our DFT code projects the states on free atoms' orbitals, made orthogonal by Löwdin's method, and our own script averages over energy, so counts and shares are approximate.", "A shell's centre is the mean energy of the middle 80% of its filled states, over all its element's atoms, and its marks are the means around their 10% and 90% points. Its count includes its share of the bonds, so a formally empty shell has one too.", "Energies are from the Fermi level, and states are counted down to −12 eV, or −17 for Pr 5d and Si 3p. A shell may have gaps between its marks, so its centre is a mean and needn't be a level. Weight in a distant band can pull a mark far out, and the centre too.", "Densities of states are of both spins, and are converged to about 5%, except beside narrow peaks and in dips. Those at the Fermi level are averaged over about 0.1 eV, so beside a steep edge they take in its tail.", "The rest of the states lies in shells that aren't named, such as most elements' outer s, or in no orbital, as between the atoms. Most metals' empty p shells aren't projected on, so their neighbours' counts and shares take in part of that weight.", "The d shell of Pr is wide enough to take in part of the neighbours' states, so its weight in the filled states and at the Fermi level can be too high.", "The remaining notes are on the crystal's structure and ground state.", "Pr is calculated as trivalent, with its 4f electrons held in the core, so their moment and levels are left out. Its PAW file is pslibrary's, regenerated with an added f projector that was set by agreement with VASP."], "values": {"filled_shells": {"Pr 5d": {"electrons_per_atom": 2.2, "centre_eV": -2.84, "lower_mark_eV": -7.7, "upper_mark_eV": -0.3}, "Rh 4d": {"electrons_per_atom": 8.3, "centre_eV": -3.38, "lower_mark_eV": -5.5, "upper_mark_eV": -1.7}, "Si 3p": {"electrons_per_atom": 2.7, "centre_eV": -3.77, "lower_mark_eV": -6.1, "upper_mark_eV": -1.0}}, "states_at_the_fermi_level_per_eV_per_atom": 0.51, "mean_states_per_eV_per_atom_in_ranges_from_the_fermi_level": {"−1.5 to 0 eV": 0.44, "−0.3 to 0 eV": 0.41, "0 to 0.3 eV": 0.45, "0 to 1.5 eV": 0.51}, "shares_at_the_fermi_level_percent": {"Rh 4d": 37, "Pr 5d": 32, "Si 3p": 22, "the rest": 8}, "states_at_the_fermi_level_per_eV_per_atom_of_its_element": {"Pr 5d": 0.83, "Rh 4d": 0.47, "Si 3p": 0.29}}, "structure": {"cell": {"a": 4.1, "c": 10.219}, "sites": [["Pr", "2a", 0, 0, 0], ["Rh", "4d", 0, 0.5, 0.25], ["Si", "4e", 0, 0, 0.3728]], "relaxed_in": "r²SCAN", "starting_structure": "a calculated one from the Materials Project"}, "ground_state": {"method": "r²SCAN", "program": "our DFT code", "energy_above_hull_meV_per_atom": 0, "magnetic_order_without_4f_moments": "none"}, "notes_on_the_results": {"notes": ["Within 1.5 eV of the Fermi level the density of states, per eV and atom and averaged over about 0.1 eV, is highest (0.83) at +0.70 eV. It stays above half of that from −0.13 to +1.13 eV. Within 1.5 eV of the Fermi level it is lowest (0.33) at the upper end of that range."]}, "run_times": {"this_property": ["Our DFT code, r²SCAN single point with density of states (5 atoms, 9×9×9 k-mesh, 17×17×17 k-mesh for the density of states): 20 s on 4 vCPUs (AMD EPYC)."]}}